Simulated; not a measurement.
{"formula": "NbRh5Ga4", "space_group": "P4/mmm", "property": "Bader charges", "method": {"name": "r²SCAN, with Bader's analysis of the density", "program": "our DFT code", "known_error": "In our tests on over 100 crystals, our DFT code's and VASP's mean charges of an element differed by 0.01 e in the median, and by about 0.3 e at most, in perchlorates, where our DFT code's match a calculation with all the electrons."}, "notes": ["Sites are numbered by element in the order of the structure's list, and are given only where an element's atoms differ by 0.05 e or more.", "A Bader charge is not an oxidation state: in a salt it's usually smaller, and in an alloy it also counts how the atoms share the space.", "Our own script averages the atoms' charges, and gives any maximum of the density on a bond between two like atoms of a non-metal or metalloid to those atoms.", "Electrons between the atoms, as in an electride, count as an atom's unless the density has a maximum there."], "values": {"mean_charges_e": {"Nb": 1.12, "Rh": -0.76, "Ga": 0.67}, "charges_of_unlike_sites_e": {"Rh1": -0.68, "Rh2": -0.88, "Rh3": -0.67, "Ga1": 0.64, "Ga2": 0.69}, "mean_basin_volumes_Å3": {"Nb": 14.0, "Rh": 16.5, "Ga": 10.7}}, "structure": {"cell": {"a": 2.942, "c": 16.095}, "sites": [["Nb", "1a", 0, 0, 0], ["Rh", "1d", 0.5, 0.5, 0.5], ["Rh", "2h", 0.5, 0.5, 0.1188], ["Rh", "2h", 0.5, 0.5, 0.311], ["Ga", "2g", 0, 0, 0.2112], ["Ga", "2g", 0, 0, 0.4042]], "relaxed_in": "r²SCAN", "starting_structure": "a calculated one from the Open Quantum Materials Database"}, "ground_state": {"method": "r²SCAN", "program": "our DFT code", "energy_above_hull_meV_per_atom": 9, "magnetic_order": "none"}, "run_times": {"this_property": ["Our DFT code, r²SCAN single point with Bader charges (10 atoms, 676 k-points): 29 s on 4 vCPUs (AMD EPYC)."]}}